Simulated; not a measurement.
{"formula": "Cs2PuO2(OH)2", "space_group": "P-1", "property": "magnetic ground state among collinear orders", "method": {"name": "r²SCAN", "program": "dft", "known_error": "On compounds of Ce, Yb and the actinides in our tests, it told rightly whether a magnet has a net moment or is an antiferromagnet in 29 of 41, and gave moments to 30 of 43 that have no magnetic order."}, "notes": ["The moments are spins alone, and a site's is that within a sphere whose radius is about 0.4 of its atom's shortest bond.", "A label such as O2 counts that element's sites, in the structure's order.", "The values with spin–orbit coupling rest on a further run, with no atom moved and the spins started along c. All the others leave it out. A small change in an actinide's spin doesn't show that the coupling matters little.", "A partly filled 5f shell has several states in r²SCAN, and a calculation can end in one that is up to 0.1 eV per atom above the lowest, with another gap and another ranking of the magnetic orders. An order of the 5f electrons can distort a crystal far more here than it really does: in our tests it strained a cubic one by 3.5%.", "The moments on plutonium are the spins alone, without the orbital moment, which opposes the spin and is usually as large or larger. The real moments on plutonium, and their order, may be quite different, or they may vanish.", "r²SCAN puts the filled 5f levels of plutonium too high and the empty ones too low, so the real gap may be much wider than r²SCAN's, as it was by 1.5 to 2 eV in our tests of three dioxides."], "caution": "Some of these results are doubtful; see the notes after them.", "values": {"magnetic_order": "ferromagnetic", "kind_of_order_is_decided_in_this_method": false, "net_moment_μB_per_formula_unit": 4.0, "magnetisation_T": 0.29, "site_moments_μB": {"Pu": 3.55, "O2": -0.07}, "with_spin_orbit": {"sizes_of_spin_moments_μB": {"Pu": 3.38}, "net_spin_moment_μB_per_formula_unit": 3.85}, "without_it_on_the_same_k_points": {"sizes_of_spin_moments_μB": {"Pu": 3.55}, "net_spin_moment_μB_per_formula_unit": 4.0}, "list_of_orders_from_another_structure_or_filling": [{"order": "spins opposed in none of the Pu–Pu pairs at 3.50 Å, all at 6.46 Å and half at 7.94 Å", "energy_meV_per_magnetic_atom": -151}, {"order": "spins opposed in half of the Pu–Pu pairs at 3.50 Å, all at 6.46 Å and half at 7.94 Å", "energy_meV_per_magnetic_atom": -133}, {"order": "spins opposed in all of the Pu–Pu pairs at 3.50 Å, all at 6.46 Å and half at 7.94 Å", "energy_meV_per_magnetic_atom": -119}, {"order": "spins opposed in all of the Pu–Pu pairs at 3.50 Å, none at 6.46 Å and none at 7.94 Å", "energy_meV_per_magnetic_atom": -119}, {"order": "parallel spins", "energy_meV_per_magnetic_atom": 0}]}, "structure": {"cell": {"a": 3.501, "b": 6.515, "c": 7.884, "alpha": 111.66, "beta": 102.77, "gamma": 95.34}, "sites": [["Cs", "2i", 0.2051, 0.6324, 0.2866], ["Pu", "1a", 0, 0, 0], ["O", "2i", 0.1372, 0.1546, 0.3345], ["O", "2i", 0.4818, 0.7865, 0.9947], ["H", "2i", 0.1367, 0.8731, 0.6627]], "relaxed_in": "r²SCAN", "starting_structure": "a calculated one from the Alexandria database"}, "ground_state": {"method": "r²SCAN", "program": "dft", "energy_above_hull_meV_per_atom": 93}, "notes_on_the_results": {"notes": ["By their coarse meshes of k-points, the list's energies can be several meV off.", "The crystal's relaxation began in space group C2/m with 9 atoms in the primitive cell, and didn't keep that symmetry.", "The magnetic order is undecided, since the lowest states are too close to rank with confidence. One of them has opposed spins and no net moment, and the values are for another.", "This is the lowest state found from eight collinear starts. The list's distances and energies, per Pu, are from rougher runs with fewer k-points, on the structure to which parallel spins first relaxed. With the two compared states relaxed and with the full k-points, the best other state lies within 0.1 meV per Pu of it. The list leaves out further states, from −119 up. In the list, the state at 0 is a metal.", "Parallel spins gain 178 meV per Pu by a distortion that changes the crystal's symmetry, to which an opposed order led, and the comparison allows for that. Much of that gain may come from another filling of the f orbitals, and not from the atoms' moves.", "The list is from before parallel spins gained 178 meV per Pu, so its differences hold much of that gain, and aren't couplings of the spins."]}}